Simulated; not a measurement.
{"formula": "RbCu2TaSe4", "space_group": "Ama2", "property": "Raman spectrum", "method": {"name": "harmonic modes at Γ, from force constants by displacements in r²SCAN+rVV10, and Born charges and Raman tensors by perturbation theory in r²SCAN, with Placzek's formula for a powder's areas at 532 nm and 300 K, off resonance", "program": "The DFT code, with our own scripts for the modes, their symmetries and their areas", "known_error": "In our tests on 40 insulators, half of 110 measured Raman lines were met within 1.4%, and nine in ten within 7%; the line of largest area was the one that is measured strongest in 8 of 10 crystals (whose spectra we took from memory), and no efficiency was set against a measured one."}, "notes": ["Strongest means of largest area. Widths aren't calculated, and a narrow line may stand taller.", "Only a few kinds of bond are examined in naming a mode's motion, so it may also stretch others.", "Copper's filled 3d levels lie too high in r²SCAN, which often makes the gap far too narrow, so the electrons' response may be several times too large.", "Stability away from Γ wasn't calculated.", "The values leave out spin–orbit coupling.", "The remaining notes are on the crystal's structure and ground state.", "r²SCAN+rVV10 puts Cu's and Ag's filled d levels too high, so such a compound's gap is typically 0.6 to 1.1 eV too narrow, and can close."], "caution": "Some of these results are doubtful; see the notes after them.", "structure": {"cell": {"a": 7.672, "b": 19.143, "c": 5.663}, "sites": [["Rb", "4b", 0.25, 0.1829, 0], ["Cu", "4a", 0, 0, 0.2634], ["Cu", "4b", 0.25, 0.3944, 0.247], ["Ta", "4b", 0.25, 0.392, 0.7472], ["Se", "4b", 0.25, 0.291, 0.4957], ["Se", "4b", 0.25, 0.4971, 0.4994], ["Se", "8c", 0.0067, 0.1062, 0.4959]], "relaxed_in": "r²SCAN+rVV10", "starting_structure": "a measured one from the Crystallography Open Database"}, "values": {"lines_allowed_by_symmetry": 45, "strongest_line_cm-1": 253, "strongest_line_percent_of_area": 36, "strongest_line_efficiency_1e-9_per_cm_per_sr": 1400, "total_efficiency_1e-9_per_cm_per_sr": 3800, "lines": [{"frequency_cm-1": 37, "symmetry": "A2", "area_percent_of_strongest": null, "kinetic_energy_and_motion": "Se 46%, Rb 36%"}, {"frequency_cm-1": 37, "symmetry": "B1", "area_percent_of_strongest": null, "kinetic_energy_and_motion": "Se 73%, Cu 24%"}, {"frequency_cm-1": 47, "symmetry": "B1", "area_percent_of_strongest": null, "kinetic_energy_and_motion": "Rb 86%"}, {"frequency_cm-1": 48, "symmetry": "B2", "area_percent_of_strongest": null, "kinetic_energy_and_motion": "Se 49%, Ta 35%"}, {"frequency_cm-1": 53, "symmetry": "A2", "area_percent_of_strongest": 11, "kinetic_energy_and_motion": "Rb 56%, Se 37%"}, {"frequency_cm-1": 55, "symmetry": "A1", "area_percent_of_strongest": 6, "kinetic_energy_and_motion": "Rb 60%, Se 18%"}, {"frequency_cm-1": 62, "symmetry": "B2", "area_percent_of_strongest": "<1", "kinetic_energy_and_motion": "Rb 91%"}, {"frequency_cm-1": 63, "symmetry": "A1", "area_percent_of_strongest": "<1", "kinetic_energy_and_motion": "Rb 65%, Se 17%, Cu 16%"}, {"frequency_cm-1": 66, "symmetry": "B2", "area_percent_of_strongest": 1, "kinetic_energy_and_motion": "Rb 71%, Se 16%"}, {"frequency_cm-1": 66, "symmetry": "A2", "area_percent_of_strongest": 2, "kinetic_energy_and_motion": "Se 60%, Cu 33%"}, {"frequency_cm-1": 72, "symmetry": "B1", "area_percent_of_strongest": "<1", "kinetic_energy_and_motion": "Se 58%, Cu 42%"}, {"frequency_cm-1": 75, "symmetry": "A1", "area_percent_of_strongest": 22, "kinetic_energy_and_motion": "Rb 41%, Se 27%, Cu 17%"}, {"frequency_cm-1": 76, "symmetry": "A2", "area_percent_of_strongest": 3, "kinetic_energy_and_motion": "Cu 47%, Se 40%"}, {"frequency_cm-1": 80, "symmetry": "B2", "area_percent_of_strongest": "<1", "kinetic_energy_and_motion": "Cu 44%, Se 34%, Rb 21%"}, {"frequency_cm-1": 85, "symmetry": "A1", "area_percent_of_strongest": 7, "kinetic_energy_and_motion": "Se 40%, Cu 24%, Rb 19%"}, {"frequency_cm-1": 86, "symmetry": "B1", "area_percent_of_strongest": 2, "kinetic_energy_and_motion": "Se 80%"}, {"frequency_cm-1": 99, "symmetry": "A2", "area_percent_of_strongest": 14, "kinetic_energy_and_motion": "Se 66%, Ta 27%"}, {"frequency_cm-1": 112, "symmetry": "B2", "area_percent_of_strongest": 11, "kinetic_energy_and_motion": "Se 47%, Ta 35%, Cu 17%"}, {"frequency_cm-1": 117, "symmetry": "A1", "area_percent_of_strongest": 4, "kinetic_energy_and_motion": "Se 44%, Ta 31%, Cu 24%"}, {"frequency_cm-1": 121, "symmetry": "B1", "area_percent_of_strongest": 6, "kinetic_energy_and_motion": "Se 55%, Cu 23%, Ta 21%"}, {"frequency_cm-1": 135, "symmetry": "A1", "area_percent_of_strongest": 11, "kinetic_energy_and_motion": "Se 59%, Ta 23%, Cu 17%"}, {"frequency_cm-1": 139, "symmetry": "B2", "area_percent_of_strongest": "<1", "kinetic_energy_and_motion": "Cu 46%, Se 46%"}, {"frequency_cm-1": 141, "symmetry": "B2", "area_percent_of_strongest": 1, "kinetic_energy_and_motion": "Cu 44%, Se 43%"}, {"frequency_cm-1": 147, "symmetry": "A2", "area_percent_of_strongest": 15, "kinetic_energy_and_motion": "Se 54%, Cu 36%; stretches Cu–Se"}, {"frequency_cm-1": 152, "symmetry": "A1", "area_percent_of_strongest": 6, "kinetic_energy_and_motion": "Cu 59%, Se 38%; stretches Cu–Se"}, {"frequency_cm-1": 156, "symmetry": "B2", "area_percent_of_strongest": "<1", "kinetic_energy_and_motion": "Se 53%, Cu 40%; stretches Cu–Se"}, {"frequency_cm-1": 160, "symmetry": "B1", "area_percent_of_strongest": 2, "kinetic_energy_and_motion": "Cu 65%, Se 31%; stretches Cu–Se"}, {"frequency_cm-1": 168, "symmetry": "A1", "area_percent_of_strongest": 13, "kinetic_energy_and_motion": "Se 70%, Cu 28%; stretches Cu–Se"}, {"frequency_cm-1": 171, "symmetry": "B2", "area_percent_of_strongest": "<1", "kinetic_energy_and_motion": "Cu 49%, Se 47%; stretches Cu–Se"}, {"frequency_cm-1": 180, "symmetry": "A2", "area_percent_of_strongest": 6, "kinetic_energy_and_motion": "Se 71%, Cu 29%; stretches Cu–Se"}, {"frequency_cm-1": 181, "symmetry": "A1", "area_percent_of_strongest": 13, "kinetic_energy_and_motion": "Se 76%, Cu 23%; stretches Cu–Se"}, {"frequency_cm-1": 182, "symmetry": "B1", "area_percent_of_strongest": "<1", "kinetic_energy_and_motion": "Se 51%, Cu 49%; stretches Cu–Se"}, {"frequency_cm-1": 187, "symmetry": "A2", "area_percent_of_strongest": 1, "kinetic_energy_and_motion": "Se 64%, Cu 35%; stretches Cu–Se"}, {"frequency_cm-1": 189, "symmetry": "B2", "area_percent_of_strongest": "<1", "kinetic_energy_and_motion": "Se 53%, Cu 46%; stretches Cu–Se"}, {"frequency_cm-1": 193, "symmetry": "A1", "area_percent_of_strongest": "<1", "kinetic_energy_and_motion": "Cu 52%, Se 48%; stretches Cu–Se"}, {"frequency_cm-1": 193, "symmetry": "B1", "area_percent_of_strongest": "<1", "kinetic_energy_and_motion": "Cu 59%, Se 41%; stretches Cu–Se"}, {"frequency_cm-1": 194, "symmetry": "B2", "area_percent_of_strongest": "<1", "kinetic_energy_and_motion": "Se 50%, Cu 50%; stretches Cu–Se"}, {"frequency_cm-1": 253, "symmetry": "A1", "area_percent_of_strongest": 100, "kinetic_energy_and_motion": "Se 98%; stretches Ta–Se"}, {"frequency_cm-1": 257, "symmetry": "B2", "area_percent_of_strongest": "<1", "kinetic_energy_and_motion": "Se 92%; stretches Ta–Se"}, {"frequency_cm-1": 280, "symmetry": "A1", "area_percent_of_strongest": 7, "kinetic_energy_and_motion": "Se 61%, Ta 33%; stretches Ta–Se"}, {"frequency_cm-1": 280, "symmetry": "B2", "area_percent_of_strongest": 2, "kinetic_energy_and_motion": "Se 61%, Ta 33%; stretches Ta–Se"}, {"frequency_cm-1": 282, "symmetry": "A2", "area_percent_of_strongest": "<1", "kinetic_energy_and_motion": "Se 61%, Ta 35%; stretches Ta–Se"}, {"frequency_cm-1": 285, "symmetry": "B1", "area_percent_of_strongest": 2, "kinetic_energy_and_motion": "Se 60%, Ta 34%; stretches Ta–Se"}, {"frequency_cm-1": 290, "symmetry": "A1", "area_percent_of_strongest": 3, "kinetic_energy_and_motion": "Se 59%, Ta 37%; stretches Ta–Se"}, {"frequency_cm-1": 292, "symmetry": "B2", "area_percent_of_strongest": "<1", "kinetic_energy_and_motion": "Se 57%, Ta 38%; stretches Ta–Se"}], "optical_modes_by_where_symmetry_allows_them": {"Raman": "9A2", "Raman and infrared": "13A1 + 9B1 + 14B2"}, "mean_electronic_permittivity": 5.45}, "ground_state": {"method": "r²SCAN+rVV10", "program": "dft", "energy_above_hull_meV_per_atom": 0, "magnetic_order": "none"}, "notes_on_the_results": {"notes": ["Its lines under 50 cm⁻¹ aren't counted among the strongest, in the shares or in the efficiencies. They lie close to the laser's own line, and their areas go nearly as the inverse square of an unsure frequency. As calculated, and in percent of the strongest line above 50 cm⁻¹, those areas are 7 at 37, under 1 at 37, under 1 at 47 and 2 at 48 cm⁻¹.", "In the vibration at 253 cm⁻¹, with the largest move of an atom taken as 0.1 Å, the first-order changes of length include +0.05 to +0.11 Å for Ta–Se (2.40 to 2.45 Å long, and changing most at 2.45), +0.02 to +0.04 Å for Cu–Se (2.42 to 2.43 Å long) and −0.08 to +0.01 Å for Rb–Se (3.49 to 3.87 Å long, and changing most at 3.56).", "For the three strongest lines above 50 cm⁻¹, the sites with at least 15% of the kinetic energy are: Se2 (42%), Se3 (41%) and Se1 (15%) in the A1 line at 253 cm⁻¹; Rb (41%) and Cu2 (15%) in the A1 line at 75 cm⁻¹; Se3 (46%) and Cu2 (25%) in the A2 line at 147 cm⁻¹. An element's sites are numbered in the structure's order.", "With a least direct gap of only 1.94 eV in r²SCAN+rVV10, the Raman strengths are rough, and in our test a gap of 1.2 eV gave ZnO the wrong strongest line. They grow fast as a gap narrows, so any error in the gap shows in them, and a laser of 2.33 eV that is near the real gap, or above it, gives other strengths, by resonance.", "Polar modes are given at their transverse frequencies, with only the Raman area that is scattered within about 15 cm⁻¹ of those. Their longitudinal and oblique waves scatter at other frequencies, up to 297 cm⁻¹, and are left out of the lines, the total and the shares."]}, "run_times": {"this_property": ["r²SCAN+rVV10 finite-difference Γ-point phonons with their ground state (16 atoms, 48 k-points): 7.4 min on 4 vCPUs (AMD EPYC 9R45).", "r²SCAN DFPT permittivity and Born charges with their ground state (16 atoms, 48 k-points, further k-points of its own for the field's response): 2.4 min on 4 vCPUs (Intel Xeon 6975P-C).", "r²SCAN DFPT Raman tensors and χ⁽²⁾ with their ground state (16 atoms, 48 k-points, 180-point k-mesh for the density and further k-points of its own for the field's response): 4.6 min on 16 vCPUs (AMD EPYC).", "Together these used 1.9 vCPU-hours."]}}